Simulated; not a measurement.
{"formula": "MgGa6", "space_group": "P4/mmm", "property": "orbital make-up of the electronic states", "method": {"name": "r²SCAN, with Löwdin's projections of the states", "program": "our DFT code", "known_error": "In our tests on 61 crystals, our DFT code and VASP agreed within 0.05 eV on a centre and 1 point on a share nine times in ten, but another choice of orbitals often changes a share by 10 to 60% of itself, and typically moves a centre by 0.1 eV, or by 0.3 for an early metal's d and 0.7 for a metal's p."}, "notes": ["Our DFT code projects the states on free atoms' orbitals, made orthogonal by Löwdin's method, and our own script averages over energy, so counts and shares are approximate.", "A shell's centre is the mean energy of the middle 80% of its filled states, over all its element's atoms, and its marks are the means around their 10% and 90% points. Its count includes its share of the bonds, so a formally empty shell has one too.", "Energies are from the Fermi level, and states are counted down to −17 eV. A shell may have gaps between its marks, so its centre is a mean and needn't be a level. Weight in a distant band can pull a mark far out, and the centre too.", "Densities of states are of both spins, and are converged to about 5%, except beside narrow peaks and in dips. Those at the Fermi level are averaged over about 0.1 eV, so beside a steep edge they take in its tail.", "The rest of the states lies in shells that aren't named, such as most elements' outer s, or in no orbital, as between the atoms. Most metals' empty p shells aren't projected on, so their neighbours' counts and shares take in part of that weight."], "values": {"filled_shells": {"Ga 4s": {"electrons_per_atom": 1.2, "centre_eV": -5.76, "lower_mark_eV": -10.0, "upper_mark_eV": -1.3}, "Ga 4p": {"electrons_per_atom": 2.0, "centre_eV": -3.98, "lower_mark_eV": -8.9, "upper_mark_eV": -0.7}}, "states_at_the_fermi_level_per_eV_per_atom": 0.34, "mean_states_per_eV_per_atom_in_ranges_from_the_fermi_level": {"−1.5 to 0 eV": 0.35, "−0.3 to 0 eV": 0.36, "0 to 0.3 eV": 0.34, "0 to 1.5 eV": 0.36}, "shares_at_the_fermi_level_percent": {"Ga 4p": 68, "Ga 4s": 26, "the rest": 6}, "states_at_the_fermi_level_per_eV_per_atom_of_its_element": {"Ga 4s": 0.1, "Ga 4p": 0.27}}, "structure": {"cell": {"a": 4.054, "c": 7.879}, "sites": [["Mg", "1a", 0, 0, 0], ["Ga", "1b", 0, 0, 0.5], ["Ga", "1c", 0.5, 0.5, 0], ["Ga", "4i", 0, 0.5, 0.2705]], "relaxed_in": "r²SCAN", "starting_structure": "a calculated one from the Alexandria database"}, "ground_state": {"method": "r²SCAN", "program": "our DFT code", "energy_above_hull_meV_per_atom": 103, "magnetic_order": "none"}, "notes_on_the_results": {"notes": ["Within 1.5 eV of the Fermi level the density of states, per eV and atom and averaged over about 0.1 eV, is highest (0.42) at +1.30 eV. Within 1.5 eV of the Fermi level it is lowest (0.30) at +0.85 eV.", "The remaining notes are on the crystal's structure and ground state.", "Another structure of this formula, one from Alexandria in space group P4/nbm, lies 40 meV per atom below the crystal."]}, "run_times": {"this_property": ["Our DFT code, r²SCAN single point with density of states (7 atoms, 405 k-points, 2,304-point k-mesh for the density of states): 39 s on 4 vCPUs (Intel Xeon)."]}}